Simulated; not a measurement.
{"formula": "LiCdPaS4", "space_group": "Imma", "property": "effective masses", "method": {"name": "r²SCAN without spin–orbit coupling or phonons, as the bare bands' conductivity masses, averaged over each edge's carriers at 300 K", "program": "The DFT code and BoltzTraP2 26.3.1"}, "notes": ["A carrier's mass is the harmonic mean over directions.", "The distance to the next band is the least at one k-point, among the states within 0.1 eV of the edge.", "Values are capped at 50 mₑ. A heavier mass is only rough, and the interpolation's noise can make it far too light.", "In reality an actinide's 5f bands are much changed by spin–orbit coupling and by correlation, which are left out, so the figures for any edge that is made of them are only a rough guide.", "Coordinates of k are in the reciprocal axes of the conventional cell.", "The remaining notes are on the crystal's structure and ground state.", "Few compounds of Pa have been made, so a missing competing phase is likelier than usual.", "The gap in r²SCAN is typically 20 to 30% too narrow, by our tests.", "With spin–orbit coupling a gap in r²SCAN is usually too narrow, so it needn't be nearer the real one than the gap without."], "caution": "Some of these results are doubtful; see the notes after them.", "structure": {"cell": {"a": 7.678, "b": 8.134, "c": 10.714}, "sites": [["Li", "4e", 0, 0.25, 0.6498], ["Cd", "4c", 0.25, 0.25, 0.25], ["Pa", "4a", 0, 0, 0], ["S", "8h", 0, 0.0217, 0.243], ["S", "8i", 0.2278, 0.25, 0.9866]], "relaxed_in": "r²SCAN", "starting_structure": "a calculated one from the Alexandria database"}, "values": {"electron_mass_mₑ": 7.9, "electron_masses_by_direction_mₑ": {"along b": 3.2, "along a": 15, "along c": "over 50"}, "electron_density_of_states_mass_mₑ": 9.2, "effective_density_of_conduction_states_at_300_K_per_cm3": 6.9e+20, "conduction_bottom_at": "Γ", "distance_to_the_next_conduction_band_eV": 0.08, "hole_mass_mₑ": 1.4, "hole_masses_by_direction_mₑ": {"along a": 0.71, "along c": 2.4, "along b": 4.0}, "hole_density_of_states_mass_mₑ": 2.3, "effective_density_of_valence_states_at_300_K_per_cm3": 8.9e+19, "valence_top_at": "zone-boundary point k = (0, 0, 1)", "distance_to_the_next_valence_band_eV": 0.16}, "ground_state": {"method": "r²SCAN", "program": "dft", "energy_above_hull_meV_per_atom": 31, "magnetic_order": "none"}, "notes_on_the_results": {"notes": ["Electrons, whose edge lies at Γ: 3.21 mₑ along b, 15.4 along a and 170 along c, with a harmonic mean of 7.86. Their density-of-states mass, with all bands and valleys, is 9.15 mₑ. At the edge's own wavevector, the next band lies 0.16 eV higher. Among the states within 0.1 eV of the edge, that vertical distance falls to about 0.08 eV."], "on_the_method": {"known_error": "We have no test on bands as narrow as its electrons', whose masses depend strongly on the functional, and whose real carriers often hop as small polarons."}}, "run_times": {"this_property": ["r²SCAN single point with band energies (14 atoms, 3×3×3 k-mesh, bands at 38 k-points): 23 s on 4 vCPUs (Intel Xeon).", "r²SCAN single point with band energies, 5 runs (14 atoms, 3×3×3 k-mesh): from 8 s (bands at 256 k-points) to 32 s (bands at 320 k-points) on 16 vCPUs, summing to 1.7 min.", "BoltzTraP2, band interpolation and Boltzmann transport (14 atoms, 11 bands, 613 irreducible k-points): 16 s on 4 vCPUs (AMD EPYC).", "Together these used 30 vCPU-minutes."]}}